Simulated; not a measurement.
{"formula": "Sc3Ni2Au", "space_group": "P4/mmm", "property": "Bader charges", "method": {"name": "r²SCAN, with Bader's analysis of the density", "program": "our DFT code", "known_error": "In our tests on over 100 crystals, our DFT code's and VASP's mean charges of an element differed by 0.01 e in the median, and by about 0.3 e at most, in perchlorates, where our DFT code's match a calculation with all the electrons."}, "notes": ["Sites are numbered by element in the order of the structure's list, and are given only where an element's atoms differ by 0.05 e or more.", "A Bader charge is not an oxidation state: in a salt it's usually smaller, and in an alloy it also counts how the atoms share the space.", "Our own script averages the atoms' charges, and gives any maximum of the density on a bond between two like atoms of a non-metal or metalloid to those atoms.", "Electrons between the atoms, as in an electride, count as an atom's unless the density has a maximum there.", "The values leave out spin–orbit coupling."], "structure": {"cell": {"a": 3.2, "c": 9.874}, "sites": [["Sc", "1a", 0, 0, 0], ["Sc", "2g", 0, 0, 0.3136], ["Ni", "2h", 0.5, 0.5, 0.1581], ["Au", "1d", 0.5, 0.5, 0.5]], "relaxed_in": "r²SCAN", "starting_structure": "a calculated one from the Alexandria database"}, "values": {"mean_charges_e": {"Sc": 1.53, "Ni": -1.54, "Au": -1.52}, "charges_of_unlike_sites_e": {"Sc1": 1.49, "Sc2": 1.55}, "mean_basin_volumes_Å3": {"Sc": 10.9, "Ni": 21.1, "Au": 26.2}}, "ground_state": {"method": "r²SCAN", "program": "our DFT code", "energy_above_hull_meV_per_atom": 15, "magnetic_order": "none"}, "run_times": {"this_property": ["Our DFT code, r²SCAN single point with Bader charges (6 atoms, 864 k-points): 18 s on 4 vCPUs (AMD EPYC)."]}}